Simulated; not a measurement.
{"formula": "Ni2RuCu", "space_group": "P4/mmm", "property": "magnetocrystalline anisotropy and orbital moments", "method": {"name": "r²SCAN with spin–orbit coupling, in the projected form, by second variation, summed by tetrahedra", "program": "dft", "known_error": "On 20 ferromagnetic metals in our tests, given their measured structures and orders, it had the measured easy direction for 16 and the anisotropy constant within a factor of two for 10, but another order can reverse its sign. r²SCAN has no unique form for spins that can tilt. On 60 random magnets with small cells, in the DFT code but with smearing, older PAW data and coarser k-meshes, the spin–orbit part in its multicollinear form, which we trust less, differed from the projected form's by a median of 21%, and had the other sign for 6. In the projected form, second variation came within 10% of self-consistent runs for 56 of the 58 of those that had both."}, "notes": ["The anisotropy is for 0 K, and includes the dipolar energy. We haven't tested the orbital moments against measurements."], "caution": "The crystal's structure or ground state is in some doubt; see the notes after the results.", "values": {"anisotropy_constant_MJ_per_m3": -0.73, "anisotropy_energy_meV_per_magnetic_atom": -0.07, "easy_plane_at_right_angles_to": "c", "direction_is_clear_of_the_k_point_error": true, "field_that_turns_it_out_of_the_plane_T": 7.6, "spin_magnetisation_T": 0.24, "orbital_moments_μB": {"spins along c": {"Ni": 0.025, "Ru": 0.013}, "spins along a": {"Ni": 0.028, "Ru": 0.001}}}, "structure": {"cell": {"a": 2.563, "c": 7.02}, "sites": [["Ni", "2g", 0, 0, 0.2549], ["Ru", "1c", 0.5, 0.5, 0], ["Cu", "1d", 0.5, 0.5, 0.5]], "relaxed_in": "r²SCAN", "starting_structure": "a calculated one from the Alexandria database"}, "ground_state": {"method": "r²SCAN", "program": "dft", "energy_above_hull_meV_per_atom": 101, "magnetic_order": "ferromagnetic", "kind_of_order_is_decided_in_this_method": false}, "notes_on_the_results": {"notes": ["Spin–orbit coupling is added to the collinear state by second variation. In r²SCAN the spin moments within atomic spheres are Ni 0.36, Ru 0.29 μB. The magnetic atoms are taken to be those of Ni and Ru.", "The spins lie in the plane at right angles to c. Along c they cost 0.070 meV per magnetic atom more, so K = −0.73 MJ/m³, to within about 0.03 from the k-points and how they are summed.", "In meV per magnetic atom, the energy along a less that along c is made of −0.068 from spin–orbit coupling in second variation with smearing, −0.002 from removing the smearing and +0.000 from the dipolar fields between the atoms (without a sample's shape). Half the change in each element's spin–orbit energy is Ni −0.040, Ru −0.030, Cu +0.005. That splits what two elements cause together equally between them, and would add up to the first part if second order were exact.", "Orbital moments are means over a site's atoms, projected on orthogonalised (Löwdin) atomic orbitals, in second variation, and positive where parallel to the atom's spin.", "As a magnet it has no easy axis, and so no magnetic hardness.", "The dipolar part is summed over the spin density of the run without spin–orbit coupling. It leaves out each atom's field on itself, taking an atom to be all the points that lie nearest to it.", "In its projected form, r²SCAN sees the spin density only along the direction that is being tested, so a tilt of the spins away from that direction has no exchange field.", "The finest k-mesh has 8,000 points. The directions' energies are summed on it by tetrahedra, which have no smearing but converge more slowly with the k-mesh. The density, the spin and orbital moments and the elements' shares have a Gaussian smearing of 0.1 eV. The PAW data and the cutoff, of 528 eV, are the defaults of the DFT code.", "The remaining notes are on the crystal's structure and ground state.", "The magnetic order is undecided, since the lowest states are too close to rank with confidence. DFT often gives a metal weak moments that the real one lacks, so this one's may not be real.", "The ground state leaves out spin–orbit coupling, which is strong on Ru, and can change or remove the moments, and with them the order and any gap."]}, "run_times": {"this_property": ["r²SCAN single point (4 atoms, 1,000 k-points, spin-polarised): 11 s on 4 vCPUs (Intel Xeon).", "NumPy and SciPy, dipolar sum over the spin density: 1 s on 4 vCPUs (Intel Xeon).", "r²SCAN single point with force-theorem magnetic anisotropy, continued from the converged state (4 atoms, 1,000 k-points, 8,000-point k-mesh for the non-self-consistent bands, spin-polarised): 75 s on 4 vCPUs (Intel Xeon).", "Together these used 5.8 vCPU-minutes."]}}